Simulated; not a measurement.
{"formula": "ScSi0.5Ga0.5", "space_group": "Cmcm", "property": "random alloy", "of": {"alloy": "ScSi1-xGax", "x": 0.5}, "method": {"name": "r²SCAN on a special quasirandom cell of 60 atoms, at 0 K and without the entropy of mixing", "program": "The DFT code, and icet 4.0 for the arrangement", "known_error": "We have no test on such alloys, and in our tests on eight alloys of two metals, the mixing energy missed the measured or fitted one by 17 meV per atom on average, and by 48 in Cu–Au."}, "notes": ["The cell's spins were started in the ferromagnetic order that was found for ScGa. No other start was tried, so a lower state may exist, and a real alloy's spins may be disordered. The mixing energy is taken from each end member's own lowest state, which for ScSi has no moments."], "caution": "Some of these results are doubtful; see the notes after them.", "values": {"mixing_energy_meV_per_atom": -5.4, "interaction_parameter_eV_per_shared_site": -0.043, "formation_energy_eV_per_atom": -0.782, "net_spin_moment_μB_per_atom": 0.0, "density_g_per_cm3": 4.1, "volume_Å3_per_atom": 18.99, "volume_above_vegards_law_percent": 0.0}, "structure": {"cell": {"a": 4.028, "b": 10.022, "c": 3.764}, "sites": [["Sc", "4c", 0, 0.1384, 0.25], [{"Si": 0.5, "Ga": 0.5}, "4c", 0, 0.4197, 0.25]], "relaxed_in": "r²SCAN", "starting_structure": "one between the relaxed ScSi and ScGa, both begun in the structure of ScSi, which is a calculated one from the Materials Project"}, "ground_state": {"method": "r²SCAN", "program": "dft", "energy_above_hull_meV_per_atom": 8}, "notes_on_the_results": {"notes": ["Among measured and predicted phases the hull is of Sc2GaSi (P2_1/m), and lies 13 meV per atom below the end members in this structure, from which the mixing energy is taken.", "The mixing energy takes the end members on the cell's own k-points, and would be −5.3 meV per atom with them on their usual meshes. In our tests on small cells of metals, the k-points left errors of up to 4 meV per atom in the mixing energy.", "The cell ended with next to no moment.", "The structure is the supercell's average, in ScSi's symmetry, and the atoms lie up to 0.07 Å from its sites. A learned potential took the relaxation's first steps, and DFT finished it.", "The formation energy is relative to hcp Sc (ferromagnetic in r²SCAN, unlike the real metal; the moments lower that metal by about 40 meV per Sc atom), diamond Si and α-Ga.", "The crystal lies 8 meV per atom above another structure of this formula, one from OQMD in space group P2_1/m. That structure has a formation energy of −0.789 eV per atom and 19.0 Å³ per atom, and is listed with 8 atoms in its primitive cell. On its own mesh of k-points, that structure's gap is zero in r²SCAN."]}, "run_times": {"this_property": ["r²SCAN single point, 12 runs: from 4 s (4 atoms, 144 k-points, spin-polarised) to 20 s (8 atoms, 270 k-points, spin-polarised, light settings) on 4 vCPUs, summing to 99 s.", "r²SCAN relaxation, 2 runs (4 atoms): 7 s (480 k-points, 6 steps) and 33 s (2,880 k-points, 5 steps) on 4 vCPUs (Intel Xeon).", "r²SCAN single point with band energies (4 atoms, 560 k-points, bands at 491 k-points): 6 s on 4 vCPUs (AMD EPYC 9R45).", "The learned potential PET-MAD, first guess at the structure, which DFT may not use (4 atoms): 7 s on 4 vCPUs (AMD EPYC).", "r²SCAN single point, 8 runs: from 5 s (4 atoms, 400 k-points, light settings) to 22 s (8 atoms, 200 k-points, spin-polarised, light settings) on 4 vCPUs (Intel Xeon), summing to 1.8 min.", "r²SCAN single point, 5 runs: from 6 s (8 atoms, 200 k-points, spin-polarised, light settings) to 3.6 min (60 atoms, 90 k-points) on 16 vCPUs (Intel Xeon), summing to 4.5 min.", "r²SCAN relaxation, 5 runs: from 10 s (4 atoms, 480 k-points, spin-polarised, 5 steps) to 14 min (60 atoms, 48 k-points, spin-polarised, 4 steps) on 16 vCPUs (Intel Xeon), summing to 25 min.", "r²SCAN single point with band energies (4 atoms, 2,646 k-points, bands at 428 k-points, spin-polarised): 18 s on 16 vCPUs (Intel Xeon).", "The learned potential PET-OMat, relaxations of the shaken end members, with the choice of their supercell (60 atoms): 13 s on 4 vCPUs (AMD EPYC).", "icet and the learned potential PET-OMat, search for a special quasirandom structure, and its relaxation to start DFT from (60 atoms): 15 s on 4 vCPUs (AMD EPYC).", "Together these used 8.3 vCPU-hours.", "Its runs, timed or not, include those on its pure end members."]}}